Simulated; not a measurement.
{"formula": "Ba2TiSnO6", "space_group": "Fm-3m", "property": "electronic permittivity and Born charges", "method": {"name": "HSE06 perturbation theory, with the ions held, on the structure from r²SCAN", "program": "dft", "known_error": "In our tests of HSE06 on 19 crystals without moments, the electronic permittivity was typically 2% from the measured one, and at worst 35% too low."}, "notes": ["The indices and the reflectance, at normal incidence, hold well below the gap and above the vibrations, and the polarisability is by Clausius and Mossotti's relation.", "Tensors have x along a and y in the plane of a and b, and a Born tensor is that of the atom at its site's listed position, with a row for each direction of the field.", "The structure's stability wasn't tested in HSE06.", "The values leave out spin–orbit coupling.", "The remaining notes are on the crystal's structure and ground state.", "In a wide-gap oxide of Ti, V, Nb, Ta, Mo or W, the gap in r²SCAN is typically 0 to 15% below the measured edge of absorption, by our tests."], "values": {"electronic_permittivity": 4.57, "refractive_index": 2.14, "principal_refractive_indices": [2.139, 2.139, 2.139], "birefringence": 0.0, "reflectance_below_the_gap": 0.132, "electronic_polarisability_Å3_per_formula_unit": 17.4, "electronic_permittivity_tensor": [[4.57, 0, 0], [0, 4.57, 0], [0, 0, 4.57]], "born_charges_e": [{"site": "Ba", "mean": 2.77}, {"site": "Ti", "mean": 5.92}, {"site": "Sn", "mean": 5.16}, {"site": "O", "mean": -2.77, "tensor": [[-4.28, 0, 0], [0, -2.01, 0], [0, 0, -2.01]]}]}, "structure": {"cell": {"a": 8.124}, "sites": [["Ba", "8c", 0.25, 0.25, 0.25], ["Ti", "4a", 0, 0, 0], ["Sn", "4b", 0.5, 0.5, 0.5], ["O", "24e", 0.2441, 0, 0]], "relaxed_in": "r²SCAN", "starting_structure": "a calculated one from the Alexandria database"}, "ground_state": {"method": "r²SCAN", "program": "dft", "energy_above_hull_meV_per_atom": 0, "magnetic_order": "none"}, "run_times": {"this_property": ["HSE06 single point (10 atoms, 16 k-points): 6 s on 16 vCPUs (AMD EPYC).", "HSE06 DFPT permittivity and Born charges with their ground state (10 atoms, 16 k-points, 32-point k-mesh for the field's response in a reduced basis, 256-point k-mesh for the sum of the electric susceptibility, 3×3×3 k-mesh for the exact exchange in that response): 4.5 min on 16 vCPUs (AMD EPYC).", "Together these used 74 vCPU-minutes."]}}